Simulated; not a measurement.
{"formula": "MnSeO4", "space_group": "Cmcm", "property": "magnetic ground state among collinear orders", "method": {"name": "r²SCAN+U (U = 1.7 eV on Mn)", "program": "dft", "known_error": "On oxides and halides with a U in our tests, it told rightly whether a magnet has a net moment or is an antiferromagnet in 158 of 184, missed measured ordered moments by 0.3 μB on average, and gave an order to 10 of 11 that really have none. Its competing phases and elements may have used one too. Put on one zero, their energies agreed within 0.13 meV per atom in nine of ten, but about one magnetic run in fifty ended in another state."}, "notes": ["The moments are spins alone, and a site's is that within a sphere whose radius is about 0.4 of its atom's shortest bond.", "In our tests on oxides of divalent Mn or Ni, the gap in r²SCAN with a U was mostly too narrow, by up to 1.8 eV."], "caution": "Some of these results are doubtful; see the notes after them.", "structure": {"cell": {"a": 5.565, "b": 8.361, "c": 6.816}, "sites": [["Mn", "4a", 0, 0, 0], ["Se", "4c", 0, 0.3539, 0.25], ["O", "8f", 0, 0.2485, 0.0489], ["O", "8g", 0.2436, 0.4706, 0.25]], "relaxed_in": "r²SCAN+U (U = 1.7 eV on Mn)", "starting_structure": "a calculated one from the Materials Project"}, "values": {"magnetic_order": "antiferromagnetic", "kind_of_order_is_decided_in_this_method": true, "net_moment_μB_per_formula_unit": 0.0, "site_moments_μB": {"Mn": [4.21, -4.21]}, "list_of_orders": [{"order": "the ground state's order (spins opposed in all of the Mn–Mn pairs at 3.42 Å and none at 5.02 Å)", "energy_meV_per_magnetic_atom": -10.9}, {"order": "spins opposed in all of the Mn–Mn pairs at 3.42 Å and half at 5.02 Å", "energy_meV_per_magnetic_atom": -8.4}, {"order": "spins opposed in half of the Mn–Mn pairs at 3.42 Å and half at 5.02 Å", "energy_meV_per_magnetic_atom": -7.9}, {"order": "spins opposed in none of the Mn–Mn pairs at 3.42 Å and all at 5.02 Å", "energy_meV_per_magnetic_atom": -7.6}, {"order": "parallel spins", "energy_meV_per_magnetic_atom": 0}]}, "ground_state": {"method": "r²SCAN+U", "program": "dft", "energy_above_hull_meV_per_atom": 60}, "notes_on_the_results": {"notes": ["By their coarse meshes of k-points, the list's energies can be several meV off.", "Spins are opposed in all of the Mn–Mn pairs at 3.41 Å. The spins form alternating (001) layers, 3.4 Å apart.", "This is the lowest state found from nine collinear starts. The list's distances and energies, per Mn, are from rougher runs with fewer k-points, on the structure relaxed from parallel spins. With the two compared states relaxed and with the full k-points, this state lies 11.1 meV per Mn below parallel spins. The list leaves out further states, from −7.3 up."]}}